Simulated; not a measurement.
{"formula": "ZnF2", "space_group": "P4_2/mnm", "property": "the electronic and static permittivities, Born charges and optical vibrations at Γ", "method": {"name": "the dielectric response, starting from the crystal as relaxed in r²SCAN", "program": "our DFT code", "run_in": "r²SCAN", "as_run": ["Our DFT code calculated the response to a field and the vibrations at Γ by perturbation theory in r²SCAN, for the relaxed crystal."], "by_quantity": ["birefringence: r²SCAN, of the electrons alone, at long wavelengths; in size", "refractive index: r²SCAN, of the electrons alone, at long wavelengths"], "in_general": "Perturbation theory gives the electronic permittivity and, except in most magnets, the Born charges. Where it can't take the ground state's functional, another stands in. Harmonic vibrations give the ions' part. Against measurements, r²SCAN's electronic permittivity was typically 5% off (HSE06's 2%), at worst 31% high or 66% low, and the top frequency 3%. Across 120 crystals, r²SCAN's static permittivity was typically 4% off below 20, and 21% above. Our DFT code gives the electrons' response and force constants. A repeat uses VASP. Our own scripts take slopes where runs give only forces or Berry phases, impose symmetry and sum rules, find the modes, and apply Gonze and Lee's formulas."}, "notes": ["Our DFT code calculated the response to a field and the vibrations at Γ by perturbation theory in r²SCAN, for the relaxed crystal."], "structure": {"cell": {"a": 4.704, "c": 3.126}, "sites": [["Zn", "2a", 0, 0, 0], ["F", "4f", 0.3032, 0.3032, 0]], "relaxed_in": "r²SCAN", "starting_structure": "a measured one from the Crystallography Open Database"}, "values": {"electronic_permittivity": 2.42, "static_permittivity": 7.5, "refractive_index": 1.555, "birefringence": 0.032, "lowest_optical_vibration_at_Γ_in_cm⁻¹": 59, "highest_vibration_at_Γ_without_the_longitudinal_shift_in_cm⁻¹": 521, "highest_vibration_at_Γ_with_the_longitudinal_shift_in_cm⁻¹": 521}, "notes_on_the_results": {"notes": ["Electronic permittivity ε∞, with the ions held: 2.38 in the plane of a and b and 2.48 along c, with a mean of 2.42. Well below the gap and above the vibrations, the mean gives a refractive index of 1.555, and the birefringence is 0.032, with the higher index for a field along c.", "Born charges in e, as means over directions: Zn +2.29, F −1.15 (principal values −1.52, −1.21 and −0.71).", "Static permittivity, with the ions free and the cell held: 8.10 in the plane of a and b and 6.40 along c, with a mean of 7.53. Of the 5.11 that the ions add to the mean, 2.87 comes from the vibration at 168 cm⁻¹ (kinetic energy 73% F and 27% Zn), 1.31 from that at 297 cm⁻¹ (63% F and 37% Zn) and 0.84 from that at 388 cm⁻¹ (88% F and 12% Zn). The polar vibrations' mean frequency, weighted by what each adds and taken over inverse squares, is 203 cm⁻¹.", "Optical vibrations at Γ, without the longitudinal shift, in cm⁻¹: 59, 119, 168* (×2), 246* (×2), 248 (×2), 251, 297*, 343, 360, 388* (×2), 521. Those marked * are infrared-active. The lowest one's kinetic energy is 100% F, and the highest one's 100% F. With the field that a long polar wave brings, the polar vibrations reach 506 cm⁻¹ at most, so the highest frequency is still the 521 of one that isn't polar."]}, "run_times": {"this_calculation": ["Our DFT code, r²SCAN DFPT Γ-point phonons, permittivity and Born charges with their ground state (6 atoms, 128 k-points): 58 s on 4 vCPUs (Intel Xeon)."]}}